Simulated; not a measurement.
{"formula": "CaMg14VO16", "space_group": "P4/mmm", "property": "band gap and magnetic moments under pressure", "method": {"name": "r²SCAN+U (U = 1 eV on V), from cells of slightly less and more volume with the shape and atoms relaxed, at 0 K", "program": "dft", "known_error": "In our tests of r²SCAN on nine mostly stiff crystals without moments, the gap's dE/d ln V was on average 1.0 eV from the measured one and its dE/dP 7 meV per GPa, though a soft crystal's error per GPa can be many times that, and those tests say nothing of a magnet's slopes."}, "notes": ["The remaining notes are on the crystal's structure and ground state.", "In our tests on oxides, the gap in r²SCAN with a U missed measured ones by 0.5 eV on average, and was about as often too wide as too narrow.", "r²SCAN+U can choose the wrong magnetic order, or give one to a crystal that really has none."], "caution": "The crystal's structure or ground state is in some doubt; see the notes after the results.", "structure": {"cell": {"a": 8.511, "c": 4.276}, "sites": [["Ca", "1a", 0, 0, 0], ["Mg", "2f", 0, 0.5, 0], ["Mg", "4j", 0.2529, 0.2529, 0], ["Mg", "4m", 0.2559, 0, 0.5], ["Mg", "4o", 0.2497, 0.5, 0.5], ["V", "1c", 0.5, 0.5, 0], ["O", "1b", 0, 0, 0.5], ["O", "1d", 0.5, 0.5, 0.5], ["O", "2e", 0, 0.5, 0.5], ["O", "4k", 0.2504, 0.2504, 0.5], ["O", "4l", 0.2633, 0, 0], ["O", "4n", 0.2475, 0.5, 0]], "relaxed_in": "r²SCAN+U (U = 1 eV on V)", "starting_structure": "a calculated one from the Materials Project"}, "values": {"gap_slope_with_pressure_meV_per_GPa": 40.3, "gap_slope_with_log_volume_eV": -6.55, "least_direct_gap_slope_with_log_volume_eV": null, "log_moment_slope_with_log_volume": 0.08, "hydrostatic_bulk_modulus_GPa": 162}, "ground_state": {"method": "r²SCAN+U", "program": "dft", "energy_above_hull_meV_per_atom": 43, "band_gap_eV": 2.4, "magnetic_order": "antiferromagnetic"}, "notes_on_the_results": {"notes": ["With 2% less and more volume (steps of 0.02 in ln V), and the shape and atoms relaxed, in the same magnetic order, the pressure changes by +3.38 and −3.11 GPa, which is a bulk modulus of 162 GPa. Each 1% of volume changes a by 0.33% and c by 0.34%.", "The r²SCAN+U gap changes by +134 meV when squeezed and by −128 meV when stretched, so dE/d ln V is −6.55 eV and dE/dP is 40.3 meV per GPa.", "The least direct gap is given no slope, since the cell folds the bands of a smaller one.", "The integral of the spin density's size, which is 0.10 μB per atom, changes by −0.15% when squeezed and by +0.15% when stretched, so d ln m/d ln V is 0.08.", "The remaining notes are on the crystal's structure and ground state.", "The lowest calculated mixture of competing phases rests on the fitted energy of V, with which that metal's compounds are usually off by 0.1 eV for each of its atoms, and seldom by over 0.3. Alloys and other metal-rich compounds of V are left out in r²SCAN+U, and one of them might lower the mixture."]}, "run_times": {"this_property": ["r²SCAN+U relaxation in a fixed cell, 6 runs (64 atoms, 72 k-points, spin-polarised): from 46 s (1 step) to 83 s (4 steps) on 16 vCPUs (AMD EPYC), summing to 6.8 min.", "r²SCAN+U single point with band energies, 3 runs (64 atoms, 72 k-points, bands at 25 k-points, spin-polarised): 59 to 78 s each on 16 vCPUs (AMD EPYC), summing to 3.3 min.", "Together these used 2.7 vCPU-hours."]}}